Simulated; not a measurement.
{"formula": "CsAuI2Br", "space_group": "I4/mmm", "property": "electric field gradients and quadrupole couplings", "method": {"name": "r²SCAN+rVV10", "program": "dft", "known_error": "These runs use's own PAW data, which differ from the ground state's."}, "notes": ["The gradients are for atoms at rest. Vzz is the tensor's principal value of largest size. A coupling is the size of eQVzz/h, for the isotope's tabulated quadrupole moment Q (Stone, IAEA, INDC(NDS)-0833, 2021). A site's number counts its element's sites in the structure's order.", "Spin–orbit coupling is left out, which can move the gradients at and beside Au and I. In our tests it moved some heavy elements' by next to nothing, and Bi's in Bi₂Se₃ by over half."], "caution": "The crystal's structure or ground state is in some doubt; see the notes after the results.", "values": {"sites": {"Cs": {"Vzz_1e21_V_per_m2": -0.56, "asymmetry": 0.0, "isotope": "133Cs", "quadrupole_coupling_size_MHz": 0.046, "highest_NQR_line_MHz": 0.01}, "Au1": {"Vzz_1e21_V_per_m2": 10.2, "asymmetry": 0.0, "Vzz_axis": "along c", "isotope": "197Au", "quadrupole_coupling_size_MHz": 135, "highest_NQR_line_MHz": 67.3}, "Au2": {"Vzz_1e21_V_per_m2": -30.0, "asymmetry": 0.0, "Vzz_axis": "along c (towards a neighbouring Br)", "isotope": "197Au", "quadrupole_coupling_size_MHz": 397, "highest_NQR_line_MHz": 198}, "I": {"Vzz_1e21_V_per_m2": 82.4, "asymmetry": 0.05, "isotope": "127I", "quadrupole_coupling_size_MHz": 1371, "highest_NQR_line_MHz": 411}, "Br": {"Vzz_1e21_V_per_m2": 42.6, "asymmetry": 0.0, "isotope": "79Br", "quadrupole_coupling_size_MHz": 318, "highest_NQR_line_MHz": 159}}}, "structure": {"cell": {"a": 8.154, "c": 11.45}, "sites": [["Cs", "4d", 0, 0.5, 0.25], ["Au", "2a", 0, 0, 0], ["Au", "2b", 0, 0, 0.5], ["I", "8h", 0.2324, 0.2324, 0], ["Br", "4e", 0, 0, 0.2854]], "relaxed_in": "r²SCAN+rVV10", "starting_structure": "a calculated one, made by putting other elements into a structure from the Materials Project or the Crystallography Open Database and relaxing it with the learned potential PET-OMat"}, "ground_state": {"method": "r²SCAN+rVV10", "program": "dft", "energy_above_hull_meV_per_atom": 0, "magnetic_order": "none"}, "notes_on_the_results": {"notes": ["By Löwdin's projections in the DFT code, Au1's d orbitals hold 9.57 electrons, and dxy + dx²−y² − (dxz + dyz)/2 − dz² is −0.32, with z along the axis of Vzz; Au2's d orbitals hold 9.63 electrons, and dxy + dx²−y² − (dxz + dyz)/2 − dz² is +0.20, with z along the axis of Vzz. These counts move charge from anions to cations, so they compare only between sites with like neighbours, and to about 0.03 electron. A positive imbalance makes Vzz more positive, but uneven p orbitals, which aren't counted, often outweigh it.", "The gradient at Au1 and Au2 is less sure than the known error says. Those of linear gold(I) were 11 to 38% too small, and those of square-planar gold(III) up to 1.9 mm/s off, most of all where the measured one is near zero.", "The remaining notes are on the crystal's structure and ground state.", "In our tests on compounds of Rh, Ir, Pd, Pt or Au with oxygen or a halogen, so narrow a gap in r²SCAN+rVV10 was typically 45 to 65% narrower than HSE06's, which may itself be too wide."]}, "run_times": {"this_property": ["r²SCAN+rVV10 single point with electric field gradients (10 atoms, 5×5×5 k-mesh): 18 s on 4 vCPUs (Intel Xeon).", "r²SCAN+rVV10 single point (10 atoms, 5×5×5 k-mesh): 54 s on 4 vCPUs (Intel Xeon).", "Together these used 4.8 vCPU-minutes."]}}